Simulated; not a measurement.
{"property": "core-level binding energies and their shifts (XPS)", "surface": "AlN(0001), with NH₂ on three in four of the top Al atoms and NH₃ on the rest", "species": "AlMe2(OiPr) (isopropoxodimethylaluminium), adsorbed whole. Its Al is bonded to 1 N of the surface. It accepts 2 hydrogen bonds.", "structure_from": "r²SCAN+rVV10 in our DFT code relaxed it, after a search with a learned potential. It's the lowest structure found in which the adsorbate stays whole, and its reactions, which may lead lower, weren't searched for. In that functional it lies at -1.54 eV from the clean slab and the free adsorbate.", "series": ["Core levels after adsorption of compounds of Al on AlN(0001), with NH₂ on three in four of the top Al atoms and NH₃ on the rest, changing the ligands", "Core levels after adsorption of AlMe2(OiPr) on NHx-ended nitrides, changing the nitride"], "slab": "The slab was cut from the bulk crystal, with 4 bilayers, and H on three in four of the back's N atoms, which fills its bands. The lowest 2 bilayers and those H are held. The best arrangements from annealing with the learned potential PET-MAD-S were at most 0.01 eV lower in DFT. Here its cell has 60 N, 49 Al, 49 H, 5 C and O in all, on 1.00 nm², which makes 1.00 of the added species per nm². The slab is undoped, so the field of the crystal's spontaneous polarisation isn't screened by carriers. Its lowest empty level lies at its back, which narrows its gap and can take an adsorbate's electron.", "definition": "A binding energy is the energy that takes one electron out of that atom's core shell, with the other electrons relaxed and the nuclei held, as in the main line of an X-ray photoelectron spectrum (XPS). It counts from the clean face's vacuum level, with the substrate's own lines held where they are on the clean face, as spectra are aligned in practice. A measured spectrum counts from the sample's Fermi level, and so lies several eV lower, so it's the distances between the lines here, the substrate's included, that compare with one. A shift is this line less the other, so that a positive one is a higher binding energy. Its initial-state part is the change in the depth of the shell's Kohn–Sham level without a hole, and its final-state part is the rest, which is negative where the hole is better screened. Satellites, multiplets and vibrations are left out.", "method": "Plane-wave PAW DFT in VASP 6.6.1, in r²SCAN, HSE06 and PBEsol, all on that one structure, with a cutoff of 450 eV, real-space projectors, Gaussian smearing of 0.05 eV, the Γ point, and the Coulomb kernel cut off across the vacuum. The PAW files are N_GW, Al_GW, H, C and O. Each energy is the difference of two self-consistent total energies, with and without the hole (ΔSCF). The hole is spherical and has no spin, and the rest of the core is frozen. The runs have no spin. The electron leaves the slab. Our own classical correction turns the thin slab, with a hole in every cell, into a thick solid with one hole. It treats the hole as a charge in a layered dielectric (after Komsa and Pasquarello, Phys. Rev. Lett. 110, 095505, 2013), whose permittivity is the slab's own answer to a field in r²SCAN. With a hole the bands' fillings are held, with few or no empty bands, so VASP's warnings of too few bands and of their order are expected. The energy is minimised until a step gains under 3 meV, or for at most 16 steps (twice, if those still gain over 30), in PBEsol from the ground state's orbitals, and then in each other functional from the last one's. That aims at the state which grows out of the ground state, though where the hole pulls an empty level down, electrons can drift into it. Charges are Bader's, from critic2, and count the hole's own. They're only a rough guide to a shift, since a hole makes its atom's basin swell, and the border between two atoms of one element moves easily. So a species' gain of Bader electrons overstates what the hole draws from the slab, most of all where its atom is bonded to the surface. A bond here is a distance within about 0.4 Å of the sum of two covalent radii.", "scale": "The calculation gives only differences, so each functional is made to match one measured line of each element, which no shift depends on: Al 2p3/2 at 72.7 eV from the Fermi level in aluminium (as given by Preobrajenski et al., 2021), with HSE06 made to match r²SCAN on AlCl3 gas instead; O 1s at 539.9 eV in H2O gas (as given by Ozaki et al., 2016); C 1s at 290.84 eV in CH4 gas (as given by Wang and Chong, 2025); N 1s at 405.52 eV in NH3 gas (as given by Jana and Herbert, 2023). ", "known_errors": "Our lab check was on OH, water and small molecules on oxides, half of them on TiO₂. r²SCAN missed 14 measured shifts between two lines of one element in one sample by 0.30 eV on average, or 11% of their mean size (HSE06 by 0.31 eV and PBEsol by 0.29 eV), and by 1.1 at most, and had the right sign in 14 of the 14 of 0.2 eV or more. It missed 4 distances between lines of unlike elements by 0.34 eV on average, or 0.16% (HSE06 by 0.26 eV and PBEsol by 0.53 eV), and by 0.5 at most. That met our own marks. It had no case like this one, with such a species on this sort of substrate, so these values' errors may be larger. The scale of Al is set in a metallic crystal, and carries over to other materials less well. On such scales r²SCAN's binding energies of gases were off from measurements by -0.1 to +0.1 eV for Sn, -1.2 to -0.3 eV for Ti, -1.1 to -0.3 eV for Cr, +0.3 to +0.4 eV for Fe and +0.2 to +0.9 eV for Co (at most 0.3%), and no other element was tested. A distance between such a line and another element's has that error too, and shifts between like compounds should be surer. On the molecules by which we chose the PAW files, r²SCAN's shifts differed on average from those of all-electron PySCF, whose whole core relaxes, by 0.15 eV for Al (6%; 6 molecules; 0.09 eV in the final-state part alone), 0.03 eV for O (2%; 8 molecules; 0.05 eV in the final-state part alone), 0.05 eV for C (1%; 10 molecules; 0.03 eV in the final-state part alone) and 0.04 eV for N (1%; 8 molecules; 0.02 eV in the final-state part alone). In tests on a few insulators and semiconductors, a line moved by 0.03 eV on average and 0.16 at most with the holes twice as far apart, at the same coverage (21 holes, in PBEsol); by 0.03 eV on average and 0.10 at most with a thicker slab (9 holes, in PBEsol); by 0.01 eV on average and 0.08 at most with a finer k-mesh (15 holes, in PBEsol); by 0.03 eV on average and 0.13 at most with a cutoff of 600 eV and exact projectors (9 holes, in r²SCAN). Between our thin slabs of one compound, the distance of the substrate's own lines from each other varies by up to about 0.4 eV (0.7 in SrTiO₃). No shift of a surface species from a free molecule was checked against measurements, and such a one also has the error of the face's vacuum level. The lines are for this coverage, and include the field of the species in the other cells. In three PBEsol tests outside metals, a quarter of the coverage moved a line by 0.14 to 0.37 eV, or 14 to 27% of the species' change to the vacuum level. A line also depends on its structure: bonds 0.02 Å shorter moved one molecule's Hf 4f by 0.22 eV.", "substrate": {"about": "Its own lines are of a hole on one atom near the clean slab's middle, which is only 6 Å under its outermost atoms, moved by their initial-state shifts to the mean of that element's atoms there.", "doubt": "This polar slab has a field of its own, which tilted the inner levels by about 0.38 eV a bilayer in a PBEsol test of one ending. That lowers the top's lines against the substrate's own by roughly 0.55 eV, which isn't taken out, and can be most of a shift.", "binding_energy_eV": {"Al 2p3/2": {"r²SCAN": 77.44, "HSE06": 77.35, "PBEsol": 77.28}, "N 1s": {"r²SCAN": 400.7, "HSE06": 400.76, "PBEsol": 400.84}}, "standard_deviation_of_those_atoms'_levels_in_r²SCAN_eV": {"Al": 0.2, "N": 0.01}, "electronic_permittivity_in_the_slab's_middle_in_r²SCAN": 4.3, "change_of_the_vacuum_level_from_the_clean_face's_in_r²SCAN_eV": 0.74}, "lines": [{"line": "Al 2p3/2", "atom": "Al1", "which_is": "Al in AlMe2(OiPr), bonded to O and 2 C, and to N of the surface", "atoms_like_it_with_itself": 1, "bond_lengths_ang": {"O": [1.76], "C": [1.98, 1.98], "surface N": [2.0]}, "height_over_the_clean_face's_outermost_heavy_atom_ang": 2.0, "binding_energy_eV": {"r²SCAN": 76.72, "HSE06": 76.65, "PBEsol": 76.63}, "shifts": [{"from": "the substrate's own line", "eV": {"r²SCAN": -0.72, "HSE06": -0.7, "PBEsol": -0.65}, "initial-state_part_in_r²SCAN_eV": -1.23, "final-state_part_in_r²SCAN_eV": 0.51}, {"from": "free AlMe2(OiPr)'s Al bonded to O and 2 C", "eV": {"r²SCAN": -2.72, "HSE06": -2.78, "PBEsol": -2.74}, "initial-state_part_in_r²SCAN_eV": -1.46, "final-state_part_in_r²SCAN_eV": -1.26}], "in_r²SCAN": {"bader_charge_without_and_with_the_hole_e": [2.36, 2.54], "species'_gain_of_bader_electrons_with_the_hole": 0.21, "correction_for_the_hole's_images_already_included_eV": 3.82}}, {"line": "O 1s", "atom": "O2", "which_is": "O in AlMe2(OiPr), bonded to C and Al", "atoms_like_it_with_itself": 1, "bond_lengths_ang": {"C": [1.42], "Al": [1.76]}, "hydrogen_bonds": ["accepted from N, 1.92 Å from the H", "accepted from N, 1.87 Å from the H"], "height_over_the_clean_face's_outermost_heavy_atom_ang": 2.1, "binding_energy_eV": {"r²SCAN": 534.85, "HSE06": 534.79, "PBEsol": 535.0}, "shifts": [{"from": "free AlMe2(OiPr)'s O bonded to C and Al", "eV": {"r²SCAN": -1.95, "HSE06": -1.95, "PBEsol": -1.92}, "initial-state_part_in_r²SCAN_eV": -0.9, "final-state_part_in_r²SCAN_eV": -1.05}], "in_r²SCAN": {"bader_charge_without_and_with_the_hole_e": [-1.38, -0.8], "species'_gain_of_bader_electrons_with_the_hole": 0.12, "correction_for_the_hole's_images_already_included_eV": 3.87}}, {"line": "C 1s", "atom": "C3", "which_is": "C in AlMe2(OiPr), bonded to 3 H and Al", "atoms_like_it_with_itself": 2, "bond_lengths_ang": {"H": [1.09, 1.1, 1.1], "Al": [1.98]}, "height_over_the_clean_face's_outermost_heavy_atom_ang": 2.9, "binding_energy_eV": {"r²SCAN": 287.23, "HSE06": 287.26, "PBEsol": 287.32}, "shifts": [{"from": "free AlMe2(OiPr)'s C bonded to 3 H and Al", "eV": {"r²SCAN": -2.34, "HSE06": -2.36, "PBEsol": -2.35}, "initial-state_part_in_r²SCAN_eV": -1.29, "final-state_part_in_r²SCAN_eV": -1.05}], "in_r²SCAN": {"bader_charge_without_and_with_the_hole_e": [-0.69, -1.34], "species'_gain_of_bader_electrons_with_the_hole": 0.09, "correction_for_the_hole's_images_already_included_eV": 3.91}}, {"line": "C 1s", "atom": "C4", "which_is": "C in AlMe2(OiPr), bonded to H, O and 2 C", "atoms_like_it_with_itself": 1, "bond_lengths_ang": {"H": [1.1], "O": [1.42], "C": [1.52, 1.52]}, "height_over_the_clean_face's_outermost_heavy_atom_ang": 3.3, "binding_energy_eV": {"r²SCAN": 290.36, "HSE06": 290.39, "PBEsol": 290.39}, "shifts": [{"from": "free AlMe2(OiPr)'s C bonded to H, O and 2 C", "eV": {"r²SCAN": -1.54, "HSE06": -1.55, "PBEsol": -1.55}, "initial-state_part_in_r²SCAN_eV": -0.6, "final-state_part_in_r²SCAN_eV": -0.94}], "in_r²SCAN": {"bader_charge_without_and_with_the_hole_e": [0.61, -0.52], "species'_gain_of_bader_electrons_with_the_hole": 0.09, "correction_for_the_hole's_images_already_included_eV": 4.0}}, {"line": "C 1s", "atom": "C5", "which_is": "C in AlMe2(OiPr), bonded to 3 H and C", "atoms_like_it_with_itself": 2, "bond_lengths_ang": {"H": [1.09, 1.09, 1.09], "C": [1.52]}, "height_over_the_clean_face's_outermost_heavy_atom_ang": 3.3, "binding_energy_eV": {"r²SCAN": 288.82, "HSE06": 288.83, "PBEsol": 288.82}, "shifts": [{"from": "free AlMe2(OiPr)'s C bonded to 3 H and C", "eV": {"r²SCAN": -1.48, "HSE06": -1.47, "PBEsol": -1.5}, "initial-state_part_in_r²SCAN_eV": -0.5, "final-state_part_in_r²SCAN_eV": -0.98}], "in_r²SCAN": {"bader_charge_without_and_with_the_hole_e": [0.01, -1.09], "species'_gain_of_bader_electrons_with_the_hole": 0.08, "correction_for_the_hole's_images_already_included_eV": 4.0}}, {"line": "N 1s", "atom": "N6", "which_is": "surface N bonded to 2 H and Al, and to Al of the species", "atoms_like_it_with_itself": 1, "bond_lengths_ang": {"H": [1.03, 1.05], "Al": [1.95], "species Al": [2.0]}, "hydrogen_bonds": ["donated to N, 2.00 Å from the H", "donated to N, 1.86 Å from the H"], "height_over_the_clean_face's_outermost_heavy_atom_ang": 0.1, "binding_energy_eV": {"r²SCAN": 402.01, "HSE06": 402.03, "PBEsol": 401.99}, "shifts": [{"from": "the substrate's own line", "eV": {"r²SCAN": 1.31, "HSE06": 1.27, "PBEsol": 1.15}, "initial-state_part_in_r²SCAN_eV": 0.57, "final-state_part_in_r²SCAN_eV": 0.74}], "in_r²SCAN": {"bader_charge_without_and_with_the_hole_e": [-1.76, -1.5], "correction_for_the_hole's_images_already_included_eV": 3.53}}], "agreement_of_the_functionals": {"shifts_whose_sign_they_agree_on": 7, "shifts_whose_sign_they_disagree_on": 0, "their_mean_span": "0.05 eV, or 3% of the shifts' mean size"}, "clean_face's_top_atoms'_binding_energies_in_r²SCAN_eV": ["N bonded to 2 H and Al, 0.0 Å deep: 401.50", "Al bonded to 4 N, 1.8 Å deep: 77.08", "N bonded to 3 H and Al, 0.0 Å deep: 403.39", "N bonded to 4 Al, 2.5 Å deep: 400.50"], "structure": {"about": "In Å, with z along the outward normal. The atoms with lines are numbered, and the rest of the species and the slab's nearest atoms follow.", "cell_ang": [[10.752, 0.0, 0.0], [-5.376, 9.311, 0.0], [0.0, 0.0, 26.0]], "atoms": ["Al1 0.00 0.00 0.00", "O2 0.77 1.58 0.07", "C3 -1.78 -0.04 0.87", "C4 1.21 2.18 1.28", "C5 2.73 2.28 1.29", "N6 -0.31 -0.13 -1.97", "C 1.18 -1.39 0.79", "H 1.06 -1.27 1.87", "H 2.25 -1.29 0.59", "H 0.91 -2.43 0.58", "H -2.33 -0.98 0.72", "H -2.45 0.78 0.59", "H -1.63 0.03 1.95", "C 0.56 3.55 1.44", "H 0.83 4.01 2.39", "H -0.53 3.46 1.39", "H 0.89 4.21 0.63", "H 0.90 1.56 2.14", "H 3.18 1.30 1.13", "H 3.06 2.95 0.49", "H 3.09 2.68 2.24", "H -0.56 -1.12 -1.94", "H -1.23 0.36 -1.93", "H 1.79 1.37 -1.47", "H -0.03 2.54 -1.39", "Al -0.16 0.00 -3.91", "H 1.79 -1.39 -1.54", "H 0.43 -2.72 -1.53", "H -3.55 1.07 -1.51", "H 2.85 2.53 -1.86", "H 1.71 4.09 -1.62", "H -2.83 -0.72 -1.66", "H 4.59 3.25 -1.44", "H -2.21 2.06 -1.58", "H 3.35 -1.12 -1.74", "H -0.28 4.11 -1.70", "H 0.54 5.69 -1.56", "N 2.58 -1.68 -2.09", "N -2.78 1.39 -2.08", "H -2.13 -2.23 -1.76", "N 2.59 1.56 -2.09", "H 3.03 5.05 -1.44", "N -0.40 3.18 -2.08", "N -2.91 -1.64 -2.09", "H 3.36 0.93 -1.82"]}, "run_times": ["the ground state of a slab in VASP, in PBEsol and then r²SCAN and then HSE06, with its answer to a field (164 atoms): 1,174 s on 16 vCPUs (AMD EPYC).", "a core hole of a slab in VASP, in PBEsol and then r²SCAN and then HSE06, 6 runs (164 atoms): 445 to 883 s each on 16 vCPUs (AMD EPYC, Intel Xeon)."]}